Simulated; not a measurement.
{"formula": "B", "space_group": "Pnnm", "property": "point defect", "of": {"defect": "Si on B's site", "site": ["B", "4g", 0.3302, 0.9807, 0]}, "method": {"name": "r²SCAN supercell at one k-point, searched from several starting structures in PBEsol, corrected for its size, and set against HSE06's band edges", "program": "VASP 6.6.1, with our DFT code for the band edges and the permittivity, and pydefect 0.10.1 for the correction", "known_error": "Twenty donors' levels were 0.15 eV from measured ones on average, but the seven deeper than 0.1 eV were 0.4 off and the worst 1.4; formation energies were 0.5 eV off for Schottky and Frenkel pairs, nearly all in halides, and a like calculation of neutral oxygen vacancies was 0.8 eV off."}, "notes": ["Charges from +1 to −1 were calculated, in a supercell of 112 atoms whose images lie 10.1 Å apart. There, at one mean-value k-point, away from Γ, VASP relaxed ten defect structures with PBEsol, and then, with r²SCAN, the best at each charge that the defect held. A relaxation stops, often at its first step in the second functional, once it is predicted to gain under 4 meV more in the first or 8 meV in the second, and that gain is counted. One that runs out of steps may have up to 50 meV left. The size correction (after Kumagai and Oba) uses a static permittivity of 9 to 21 by axis. Of three sites it is on the one that is lowest at a charge of +1, by 1.37 and 1.83 eV in PBEsol. Its other charges were started only there, and on another site its levels may differ. Of the five sites that B has, only three were calculated.", "Only the nearest neighbours are listed, so longer bonds may be left out.", "The remaining notes are on the crystal's structure and ground state.", "A real form can lie above another if it is made at high pressure or temperature. DFT can also misrank two forms, as r²SCAN puts rutile above anatase, and hcp Co above bcc.", "The gap in r²SCAN is typically 20 to 30% too narrow, by our tests."], "caution": "Some of these results are doubtful; see the notes after them.", "values": {"host_band_gap_eV": 2.21, "stable_charges": [1, 0], "further_charges_may_be_stable": true, "transition_levels": [{"charges": "+1/0", "above_valence_band_eV": 2.17, "below_conduction_band_eV": 0.04, "kind": "shallow donor"}], "formation_energy_with_fermi_level_at_valence_band_top_eV": {"+1": 0.16, "0": 2.33}, "formation_energy_with_fermi_level_in_mid_gap_eV": 1.26, "growth_for_these_energies": {"favours_the_defect": "most", "chemical_potentials_from_elements_at_0_K_eV": {"Si": -0.17, "B": 0.0}, "in_equilibrium_with": ["the phases into which the crystal would decompose, in its place", "solid SiB₃ from the Materials Project"]}}, "structure": {"cell": {"a": 5.032, "b": 5.6, "c": 6.935}, "sites": [["B", "4g", 0.1479, 0.2292, 0], ["B", "4g", 0.3302, 0.9807, 0], ["B", "4g", 0.3357, 0.4924, 0], ["B", "8h", 0.1531, 0.4072, 0.2081], ["B", "8h", 0.1606, 0.7192, 0.1253]], "relaxed_in": "r²SCAN", "starting_structure": "a calculated one from the Materials Project"}, "ground_state": {"method": "r²SCAN", "program": "our DFT code", "energy_above_hull_meV_per_atom": 29, "magnetic_order": "none"}, "notes_on_the_results": {"notes": ["Aligned by the mean electrostatic potential, HSE06's valence-band top lies 0.44 eV below r²SCAN's, and its conduction-band bottom 0.16 eV above r²SCAN's, whose gap is 1.61 eV with the supercell's settings. Unless it is said below, a deep level stays put while those edges move, so its depth changes by that edge's shift.", "The level (+1/0) is shallow: no deeper state of its electron was found by a search that began in PBEsol, and a hydrogen-like model with a calculated band mass of 0.51 free-electron masses binds it by roughly 0.043 eV.", "At a charge of +1, it has 6 B at 1.85 to 2.13 Å, where B had 6 B at 1.67 to 2.07 Å.", "These energies put the crystal 29 meV per atom above its competing phases of other formulas, which is within the functional's error, so it is taken as level with them, which narrows the chemical potentials' range or fixes them.", "At a charge of −1 the extra electrons spread widely from each of the search's usual starting structures that settled in PBEsol, whose conduction band lies too low. So four distorted starting structures were relaxed again at a k-point where that band lies 0.45 eV higher. None gave a settled structure with those electrons localised in the gap. A DX centre isn't ruled out.", "The remaining notes are on the crystal's structure and ground state.", "Another structure of this formula, a measured one (COD 9017847) in space group R-3m, lies 29 meV per atom below the crystal."]}, "run_times": {"this_property": ["Our DFT code, r²SCAN single point (28 atoms, 48 k-points): 5 s on 4 vCPUs (AMD EPYC).", "Our DFT code, HSE06 single point with band energies (28 atoms, 54 k-points, bands at 7 k-points): 84 s on 16 vCPUs (AMD EPYC).", "Our DFT code, r²SCAN single point with band energies (28 atoms, 108 k-points, bands at 4 k-points): 21 s on 4 vCPUs (AMD EPYC 7R43).", "Our DFT code, r²SCAN DFPT Γ-point phonons, permittivity and Born charges with their ground state (28 atoms, 72 k-points, further k-points of its own for the field's response): 5 s on one H100 GPU.", "pydefect, finite-size charge corrections, 9 runs: 2 s each on 4 vCPUs (Intel Xeon), summing to 18 s.", "Its runs, timed or not, include those on the perfect crystal, and any on an element, but not those behind its hull of competing phases."]}}